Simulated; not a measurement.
{"formula": "TiVGa2", "space_group": "P4/mmm", "property": "electric field gradients and quadrupole couplings", "method": {"name": "r²SCAN", "program": "dft", "known_error": "In our tests on 74 crystals, none a known magnet or with a U, 83 quadrupole couplings lay typically 10% from the measured ones, but small ones can be far off, and in four salts with nearly degenerate d orbitals Fe's Mössbauer splittings were mostly 1.6 to 3 times too large."}, "notes": ["The gradients are for atoms at rest. Vzz is the tensor's principal value of largest size. A coupling is the size of eQVzz/h, for the isotope's tabulated quadrupole moment Q (Stone, IAEA, INDC(NDS)-0833, 2021).", "The gradients are those of the magnetic state, whose order, uneven filling of the orbitals or slight distortion can give a site a gradient or an asymmetry that the structure's symmetry forbids. Where it makes a site's atoms differ, the largest is given. An NQR line leaves out the hyperfine field of that order, which would split it.", "The remaining notes are on the crystal's structure and ground state.", "r²SCAN can give a metal moments that are too large, or that the real one lacks, and can choose the wrong order."], "caution": "Some of these results are doubtful; see the notes after them.", "values": {"sites": {"Ti": {"Vzz_1e21_V_per_m2": 2.69, "asymmetry": 0.0, "isotope": "49Ti", "quadrupole_coupling_size_MHz": 16.1, "highest_NQR_line_MHz": 3.44}, "V": {"Vzz_1e21_V_per_m2": 1.74, "asymmetry": 0.0, "isotope": "51V", "quadrupole_coupling_size_MHz": 2.19, "highest_NQR_line_MHz": 0.469}, "Ga": {"Vzz_1e21_V_per_m2": -7.95, "asymmetry": 0.21, "Vzz_axis": "along c", "isotope": "69Ga", "quadrupole_coupling_size_MHz": 32.9, "highest_NQR_line_MHz": 16.5}}}, "structure": {"cell": {"a": 3.877, "c": 3.944}, "sites": [["Ti", "1a", 0, 0, 0], ["V", "1c", 0.5, 0.5, 0], ["Ga", "2e", 0, 0.5, 0.5]], "relaxed_in": "r²SCAN", "starting_structure": "a calculated one from the Alexandria database"}, "ground_state": {"method": "r²SCAN", "program": "dft", "energy_above_hull_meV_per_atom": 3, "magnetic_order": "antiferromagnetic"}, "notes_on_the_results": {"notes": ["By Löwdin's projections, Ga's p orbital along the axis of Vzz holds 1.01 electrons, and the two across it 0.76 each on average. These counts move charge from anions to cations, so they compare only between sites with like neighbours, and to about 0.03 electron. In our tests such counts followed large changes of a gradient, but not always those of about 10%.", "At Ti and V, a coarser mesh of k-points may change the gradient by up to a quarter, or by 0.04 × 10²¹ V/m² where it is small."]}, "run_times": {"this_property": ["r²SCAN single point with electric field gradients, 2 runs (8 atoms, spin-polarised): 22 s (1,536 k-points) and 36 s (3,150 k-points) on 16 vCPUs (AMD EPYC).", "r²SCAN single point (8 atoms, 810 k-points, spin-polarised): 38 s on 4 vCPUs (AMD EPYC).", "Together these used 18 vCPU-minutes."]}}